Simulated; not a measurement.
{"step": "SiH2Cl* → SiH2* + Cl*", "face": "C54-TiSi₂(111)", "about": "Part of a network of reactions for the thermal atomic layer deposition of TiSi2 on itself. The slab was cut from the crystal at rev-vdW-DF2's lattice (a = 4.805, b = 8.267, c = 8.541 Å), and is 6.9 Å thick, with its lowest 42% of atoms held and Si outermost. In rev-vdW-DF2 it had the lowest surface energy of 26 endings of 9 low-index faces that aren't polar, each in its smallest cell, at chemical potentials midway between those of the film's equilibria with its two neighbouring solids. In rev-vdW-DF2's tests of this slab with Cl, CO and an adatom, a finer k-mesh than the energies' moved an energy of adsorption by up to 0.01 eV (1.1%), a wider cell (where the site was the same) by 0.006 eV (0.5%), and more held layers by 0.04 eV (3.5%), where the percentages are of those energies' mean size. The film is taken to be this form of the crystal, though it may grow in another, or be amorphous.", "method": "Plane-wave PAW DFT in our DFT code. rev-vdW-DF2 made the structures and vibrations, from starts that learned potentials proposed, and r²SCAN+rVV10, optB88-vdW and RPBE are single points on those structures. optB88-vdW is close kin to rev-vdW-DF2, so their agreement shows little, and RPBE has no dispersion, so it binds large fragments too weakly. A star marks what is adsorbed. Each fragment is alone in its cell on a clean face, where a film that grows is crowded and rough. Energies are electronic, with no zero-point energy unless they say so. The slab is Ti24Si48, with its lowest 30 atoms held, in a cell of 1.36 nm² by 22.5 Å, with a dipole correction. Its k-mesh is 2×2 shifted for structures and 3×3 for energies, which are extrapolated from a Gaussian smearing of 0.2 eV. Each energy had a search for lower electronic states. rev-vdW-DF2's also tested for a magnet, and the other methods have spin only where it found one. Wavenumbers are with the slab held still, so by the reduced mass the stretch of a bond to one of its atoms is too low, by up to about half where that atom is much the lighter. Reactants and products are each at their lowest found, and apart, from runs that aren't among those timed here. Atoms count as bonded within 1.22 times the sum of their covalent radii plus 0.1 Å, and hollows of different stacking aren't told apart.", "search": "The learned potential PET-MAD began 18 scans and 40 guesses with the bonds half made, and refined the lowest, which it also tried at 24 other places. Another learned potential climbed from 32 copies of the lowest tops. DFT tried 2 of the lowest paths, and a lower one may exist. Moves between sites and conformers are taken to be faster than the step. One calculator jumped between all these structures, which is the likely cause of any warning on its trajectory's energy.", "known_errors": ["Against 15 barriers of small molecules on Ru, Rh, Ir and NiAl, derived from measurements (three are those of functionals that match molecular beams, one of them RPBE), the mean absolute error was 0.41 eV (46% of the mean size) in rev-vdW-DF2, 0.50 (55%) in r²SCAN+rVV10, 0.35 (39%) in optB88-vdW and 0.16 (18%) in RPBE. On average rev-vdW-DF2 put the 7 from the gas 0.56 eV (77%) too low, the 5 splittings on the surface 0.29 eV (31%) too low and the 3 recombinations 0.28 eV (22%) too high. In rev-vdW-DF2, 29 differences between them of over 0.2 eV (0.87 on average) were 58% off, and 86% had the right sign. So rev-vdW-DF2 missed our pass mark (0.2 eV and 25%, with differences under 50% off and 85% right in sign). RPBE met it. Trends between faces are barely tested. No measured case had a halogen, a precursor or a large ligand, or was on Mo or a silicide.", "A random 162 steps were searched again on PET-MAD alone, about three times as hard and from another seed. In rev-vdW-DF2 its top was over 0.1 eV lower (about 14% of a typical barrier) in 24, and that much higher in 11. Only 10 of the lower ones were converged saddles that lead to the products, and those were at most 0.5 eV lower.", "As a test of the program alone, VASP made r²SCAN+rVV10 single points on the same structures for 1099 steps of smaller fragments without spin. Its barriers differed from our DFT code's by a mean 0.004 eV (0.6% of their mean size), and by at most 0.03."], "outcome": "The top is a saddle that was converged on DFT's forces, with a negative curvature along its mode. DFT relaxations from its two sides gave the structures before and after it. Those could stop at 0.05 eV/Å, so either may be a shelf and no true minimum.", "top_above_the_reactants_eV": {"rev-vdW-DF2": 0.13, "r²SCAN+rVV10": 0.17, "optB88-vdW": 0.15, "RPBE": 0.09, "range": "0.08 eV, 59% of their mean size (0.04 eV without RPBE)"}, "reaction_energy_eV": {"rev-vdW-DF2": 0.0, "r²SCAN+rVV10": -0.04, "optB88-vdW": 0.05, "RPBE": 0.04, "range": "0.09 eV, of values near zero (0.09 eV without RPBE)", "signs": "differ"}, "rates": {"about": "By transition-state theory, at kT/h over the highest in free energy of the top and the two sides, with no tunnelling, diffusion or count of equivalent paths. Where two fragments meet, a constant is per site, and is to be multiplied by both coverages. The adsorbate's atoms vibrate harmonically on a rigid slab, with imaginary modes and those under 50 cm⁻¹ raised to that, which understates the entropy of what is loosely bound.", "°C": [200, 300, 400], "forward": {"rev-vdW-DF2_zero_point_change_to_the_top_eV": -0.02, "rev-vdW-DF2_prefactor_over_the_top_at_300_°C_per_s": "2.0e+12", "log10_rate_constant_per_s": {"rev-vdW-DF2": [11.1, 11.4, 11.5], "r²SCAN+rVV10": [10.7, 11.0, 11.2], "optB88-vdW": [10.9, 11.2, 11.4], "RPBE": [11.6, 11.7, 11.8], "range": [0.9, 0.7, 0.6], "range_without_RPBE": [0.4, 0.4, 0.3]}}, "backward": {"rev-vdW-DF2_zero_point_change_to_the_top_eV": 0.01, "rev-vdW-DF2_prefactor_over_the_top_at_300_°C_per_s": "3.1e+12", "log10_rate_constant_per_s": {"rev-vdW-DF2": [11.0, 11.3, 11.4], "r²SCAN+rVV10": [10.1, 10.6, 10.8], "optB88-vdW": [11.3, 11.5, 11.7], "RPBE": [11.9, 12.0, 12.1], "range": [1.8, 1.4, 1.3], "range_without_RPBE": [1.2, 0.9, 0.9]}}}, "in_rev-vdW-DF2": {"apart": {"SiH2Cl*": "Si to 2 Si and 1 Ti", "Cl*": "Cl to 1 Si and 1 Ti", "SiH2*": "Si to 2 Si and 1 Ti"}, "along_the_path": {"before": {"eV_against_the_top_on_the_structures_mesh": -0.12, "parting_Si1–Cl4_Å": 2.15, "bonded": "Si to 2 Si and 1 Ti"}, "top": {"eV_against_the_top_on_the_structures_mesh": 0.0, "parting_Si1–Cl4_Å": 2.85, "bonded": "Si to 1 Si and 1 Ti; Cl to 1 Si"}, "after": {"eV_against_the_top_on_the_structures_mesh": -0.1, "parting_Si1–Cl4_Å": 3.91, "bonded": "Si to 2 Si and 1 Ti; Cl to 1 Si"}}, "at_the_top": {"bonds_to_the_slab_Å": {"Si1–Si(s)": [2.51], "Si1–Ti(s)": [2.51], "Cl4–Si(s)": [2.21]}, "own_bonds_Å": {"Si1–H2": 1.5, "Si1–H3": 1.5}, "bader_charge_e": -0.67, "bader_charges_e": {"Si1": 1.31, "H2": -0.64, "H3": -0.63, "Cl4": -0.71}, "work_function_eV": {"clean": 4.68, "with_it": 4.92}, "d_band_centre_of_the_bonded_atoms_when_clean_eV": 1.13, "largest_move_of_a_slab_atom_Å": 0.32, "wavenumbers_cm-1": "49i 51 99 130 250 286 439 497 627 913 2093 2112", "structure_Å": "Si1 0.00 0.00 1.45; H2 0.63 -1.09 2.28; H3 -0.88 0.79 2.38; Cl4 1.85 1.99 2.30; Ti(s) 0.07 0.44 -1.02; Si(s) -1.56 -1.36 0.04; Si(s) 1.41 2.38 0.17"}}, "run_times": ["a search for a fragment's poses with the learned potential PET-MAD (76 atoms): 168 s on 16 vCPUs (AMD EPYC).", "a search for a step's saddles with the learned potential PET-MAD (76 atoms): 794 s on 16 vCPUs (AMD EPYC).", "rev-vdW-DF2 search for a saddle and its ends in our DFT code, with the learned potential PET-MAD choosing the steps (76 atoms): 497 s on 16 vCPUs (AMD EPYC).", "rev-vdW-DF2 relaxation of a slab in our DFT code (72 atoms): 25 s on 16 vCPUs (AMD EPYC).", "rev-vdW-DF2 single point on a slab in our DFT code, with a search for lower electronic states, 3 runs (72 to 76 atoms): 15 to 221 s each on 16 vCPUs (AMD EPYC).", "r²SCAN+rVV10 single point on a slab in our DFT code, with a search for lower electronic states, 2 runs (72 to 76 atoms): 68 to 143 s each on 16 vCPUs (AMD EPYC).", "optB88-vdW single point on a slab in our DFT code, with a search for lower electronic states, 2 runs (72 to 76 atoms): 23 to 43 s each on 16 vCPUs (AMD EPYC).", "RPBE single point on a slab in our DFT code, with a search for lower electronic states, 2 runs (72 to 76 atoms): 24 to 31 s each on 16 vCPUs (AMD EPYC).", "searches for saddles and their ends with a learned potential, and not DFT (76 atoms): 9 s on one shared H100.", "rev-vdW-DF2 force constants of an adsorbate by finite differences in our DFT code (76 atoms): 320 s on 16 vCPUs (AMD EPYC)."]}